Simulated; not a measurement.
{"formula": "CaFe(NO)(CN)5·4H2O", "space_group": "P-1", "property": "band gap", "method": {"name": "HSE06, without phonons or spin–orbit coupling, but for the values that name the coupling", "program": "dft", "known_error": "In our tests on eight compounds of Cr, Fe, Co or Ni without moments, HSE06's gap was always wider than the measured one, by 0.5 to 2.3 eV, about as much as it lay above plain r²SCAN's."}, "notes": ["If this gap lies between the filled and the empty d levels of Fe, HSE06 may overstate it, since in pyrite it sets such levels over 1 eV farther apart than GW does (Zhang and Jiang, 2021, Front. Chem. 9, 747972).", "Coordinates of k are in the reciprocal axes of the conventional cell."], "structure": {"cell": {"a": 7.566, "b": 8.879, "c": 9.907, "alpha": 77.96, "beta": 68.12, "gamma": 78.92}, "sites": [["Ca", "2i", 0.0652, 0.2549, 0.2322], ["Fe", "2i", 0.3825, 0.2081, 0.6628], ["C", "2i", 0.1738, 0.3721, 0.6884], ["C", "2i", 0.2199, 0.0602, 0.6803], ["C", "2i", 0.2846, 0.1647, 0.8725], ["C", "2i", 0.4204, 0.9556, 0.3184], ["C", "2i", 0.4711, 0.6575, 0.3077], ["O", "2i", 0.0314, 0.7568, 0.5096], ["O", "2i", 0.1389, 0.6368, 0.9045], ["O", "2i", 0.3034, 0.7878, 0.0308], ["O", "2i", 0.3379, 0.3868, 0.1012], ["O", "2i", 0.4796, 0.7329, 0.6424], ["N", "2i", 0.0526, 0.4758, 0.709], ["N", "2i", 0.121, 0.9683, 0.6958], ["N", "2i", 0.2247, 0.1367, -0.0002], ["N", "2i", 0.301, 0.0527, 0.3013], ["N", "2i", 0.3793, 0.5831, 0.2828], ["N", "2i", 0.4644, 0.2433, 0.4813], ["H", "2i", 0.0175, 0.8495, 0.4412], ["H", "2i", 0.104, 0.6762, 0.4512], ["H", "2i", 0.1806, 0.6973, 0.957], ["H", "2i", 0.1888, 0.5306, 0.93], ["H", "2i", 0.2804, 0.9, 0.0269], ["H", "2i", 0.2882, 0.7442, 0.1322], ["H", "2i", 0.3597, 0.4538, 0.1586], ["H", "2i", 0.4592, 0.3214, 0.0612]], "relaxed_in": "r²SCAN+rVV10", "starting_structure": "a measured one from the Crystallography Open Database"}, "values": {"band_gap_eV": 4.12, "gap_type": "direct", "valence_top_at": "zone-boundary point k = (0.5, 0, 0.5)", "conduction_bottom_at": "zone-boundary point k = (0.5, 0, 0.5)", "least_direct_gap_eV": 4.12, "band_gap_with_spin_orbit_eV": 4.12}, "ground_state": {"method": "r²SCAN+rVV10", "program": "dft", "energy_above_hull_meV_per_atom": 318, "band_gap_eV": 2.7, "magnetic_order": "none"}, "notes_on_the_results": {"notes": ["The valence bands are as high at the zone-boundary point k = (0.5, 0.5, 0), to within 0.01 eV.", "The conduction bands are as low at Γ, to within 0.01 eV.", "Spin–orbit coupling doesn't change the gap in r²SCAN on this structure, and so is taken not to change HSE06's.", "The remaining notes are on the crystal's structure and ground state.", "Its volume ends 7% smaller than in the measured structure from which it began. The calculation leaves out thermal and zero-point expansion."]}, "run_times": {"this_property": ["HSE06 single point with band energies (52 atoms, 18 k-points, bands at 7 k-points): 37 s on 32 vCPUs (AMD EPYC).", "r²SCAN single point, 2 runs (52 atoms): 7 s (18 k-points) and 21 s (80 k-points) on 16 vCPUs (AMD EPYC).", "r²SCAN single point with band energies, 2 runs (52 atoms, 18 k-points): 21 s (bands at 53 k-points) and 25 s (bands at 77 k-points) on 16 vCPUs (AMD EPYC).", "r²SCAN+SOC single point with band energies (52 atoms, 18 k-points, with a search for the band edges over many further k-points): 27 s on 16 vCPUs (AMD EPYC).", "Together these used 47 vCPU-minutes.", "Of these, the runs added for a study of the band edges with spin–orbit coupling (methods run: r²SCAN, r²SCAN+SOC) used 27 vCPU-minutes.", "A calculation may also rest on runs that weren't added for it."]}}